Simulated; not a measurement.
{"material": "amorphous Zr₀.₇Ti₀.₃O₁.₄₅N₀.₃₆ on 4H-SiC", "family": "amorphous insulators on GaN and silicon carbide", "design": {"channel": "4H-SiC", "host": "Zr", "guest": "Ti", "share": 0.3, "nitrogen": 0.2}, "what": "one periodic stack of amorphous Zr₀.₇Ti₀.₃O₁.₄₅N₀.₃₆ and 4H-SiC(0001), with two interfaces", "formula": "Ti10Zr23C120H24N14O57Si120", "method": "Quenched from the melt with the learned potential PET-MAD, and partly relaxed in r²SCAN with the channel's inner planes held. The barriers use this stack's line-up, HSE06 edges for the channel, and dielectric-dependent PBE0 edges for the vibrating glass. The channel is two mirrored halves, whose backs are capped with hydrogen and face each other across a gap.", "check_against_measurements": {"summary": "Barriers for holes were compared with 18 photoemission values from three groups, mostly of simple oxides on GaN. A change of insulator within one group's values was 0.63 eV off, against 1.03 eV for predicting no change, but among the metal oxides alone it was hardly better than predicting no change. Barriers for electrons failed the same check (1.6 eV off, no better than no change), and oxynitrides, the interface's own dipole and the other properties are unchecked.", "properties": {"barrier for holes": {"bar": "missed, with an error in a change of 0.63 eV, where 0.5 was allowed and predicting no change gives 1.03", "least_change_taken_as_resolved": "0.65 eV"}}, "failed": {"barrier for electrons": "an error in a change of 1.63 eV, against a bar of 0.50 and 1.60 for predicting no change"}}, "known_limit": "Against 12 measured cases on GaN and SiC, ten of this method's conduction edges were within about 0.8 eV, as often high as low. MgO's was about 3 eV too low, and that of an oxide of Al and Ti 1.5 eV too high. So a change in the barrier for electrons between insulators was no better than predicting none.", "caveats": ["By our own rule, a cell is partly crystallised if its cations' strongest Bragg peak is over half a perfect crystal's. Glassy ones have 0.15 to 0.4 of it, and some lie between.", "The hybrid's gaps of these glasses can miss those of real films by about 2 eV either way. Silica's is 9.9 eV against a measured 8.9 (Afanas'ev and Stesmans, 2000), and MgO's barriers on GaN are 2.3 eV for holes and 0.1 for electrons, against a measured 1.2 and 2.8 (Supardan and colleagues, 2019)."], "quench_ps": 13.8, "partly_crystallised": false, "strongest_bragg_peak_of_the_cations": 0.397, "barriers_ev": {"electrons": -0.51, "holes": 1.282}, "r2scan_gap_at_one_k_point_ev": 1.646, "largest_force_left_ev_angstrom": 0.074, "structure_from_learned_potential": {"lattice_angstrom": [[9.228, 5.328, 0.0], [-9.228, 5.328, 0.0], [0.0, 0.0, 43.574]], "sites_fractional": [["Si", 0.0006, 0.5045, 0.6289], ["Si", 0.1663, 0.8396, 0.6287], ["Si", 0.0007, 0.0051, 0.6286], ["Si", 0.1674, 0.3382, 0.6283], ["Si", 0.3306, 0.6736, 0.6297], ["Si", 0.3357, 0.1746, 0.6289], ["Si", 0.5011, 0.505, 0.6296], ["Si", 0.6653, 0.8381, 0.6283], ["Si", 0.4995, 0.0062, 0.6284], ["Si", 0.6689, 0.3383, 0.629], ["Si", 0.8328, 0.6747, 0.6295], ["Si", 0.8358, 0.1735, 0.6301], ["C", 0.165, 0.6718, 0.6146], ["C", 0.3327, 0.0055, 0.6146], ["C", 0.1685, 0.1716, 0.6145], ["C", 0.3351, 0.5067, 0.6155], ["C", 0.4982, 0.8382, 0.6147], ["C", 0.5022, 0.339, 0.6148], ["C", 0.6658, 0.6706, 0.6144], ["C", 0.8335, 0.0052, 0.6149], ["C", 0.6677, 0.1712, 0.6146], ["C", 0.8341, 0.5058, 0.6151], ["C", 0.0001, 0.8376, 0.6143], ["C", 0.0009, 0.3387, 0.6142], ["Si", 0.1662, 0.6673, 0.5712], ["Si", 0.333, 0.0009, 0.5711], ["Si", 0.167, 0.1673, 0.5712], ["Si", 0.3339, 0.5015, 0.5716], ["Si", 0.4995, 0.834, 0.5713], ["Si", 0.5004, 0.3343, 0.5713], ["Si", 0.6665, 0.667, 0.5712], ["Si", 0.8333, 0.001, 0.5715], ["Si", 0.667, 0.1674, 0.5713], ["Si", 0.8335, 0.501, 0.5715], ["Si", 0.9998, 0.8337, 0.5712], ["Si", 0.9999, 0.3342, 0.5712], ["C", 0.1667, 0.5, 0.5568], ["C", 0.3333, 0.8333, 0.5568], ["C", 0.1667, 1.0, 0.5568], ["C", 0.3333, 0.3333, 0.5568], ["C", 0.5, 0.6667, 0.5568], ["C", 0.5, 0.1667, 0.5568], ["C", 0.6667, 0.5, 0.5568], ["C", 0.8333, 0.8333, 0.5568], ["C", 0.6667, 1.0, 0.5568], ["C", 0.8333, 0.3333, 0.5568], ["C", 0.0, 0.6667, 0.5568], ["C", 0.0, 0.1667, 0.5568], ["Si", 0.1667, 0.5, 0.5133], ["Si", 0.3333, 0.8333, 0.5133], ["Si", 0.1667, 1.0, 0.5133], ["Si", 0.3333, 0.3333, 0.5133], ["Si", 0.5, 0.6667, 0.5133], ["Si", 0.5, 0.1667, 0.5133], ["Si", 0.6667, 0.5, 0.5133], ["Si", 0.8333, 0.8333, 0.5133], ["Si", 0.6667, 1.0, 0.5133], ["Si", 0.8333, 0.3333, 0.5133], ["Si", 0.0, 0.6667, 0.5133], ["Si", 0.0, 0.1667, 0.5133], ["C", 0.1667, 0.6667, 0.4989], ["C", 0.3333, 0.0, 0.4989], ["C", 0.1667, 0.1667, 0.4989], ["C", 0.3333, 0.5, 0.4989], ["C", 0.5, 0.8333, 0.4989], ["C", 0.5, 0.3333, 0.4989], ["C", 0.6667, 0.6667, 0.4989], ["C", 0.8333, 0.0, 0.4989], ["C", 0.6667, 0.1667, 0.4989], ["C", 0.8333, 0.5, 0.4989], ["C", 0.0, 0.8333, 0.4989], ["C", 0.0, 0.3333, 0.4989], ["Si", 0.1667, 0.6667, 0.4555], ["Si", 0.3333, 0.0, 0.4555], ["Si", 0.1667, 0.1667, 0.4555], ["Si", 0.3333, 0.5, 0.4555], ["Si", 0.5, 0.8333, 0.4555], ["Si", 0.5, 0.3333, 0.4555], ["Si", 0.6667, 0.6667, 0.4555], ["Si", 0.8333, 0.0, 0.4555], ["Si", 0.6667, 0.1667, 0.4555], ["Si", 0.8333, 0.5, 0.4555], ["Si", 0.0, 0.8333, 0.4555], ["Si", 0.0, 0.3333, 0.4555], ["C", 1.0, 0.5, 0.4412], ["C", 0.1667, 0.8333, 0.4412], ["C", 0.0, 0.0, 0.4412], ["C", 0.1667, 0.3333, 0.4412], ["C", 0.3333, 0.6667, 0.4412], ["C", 0.3333, 0.1667, 0.4412], ["C", 0.5, 0.5, 0.4412], ["C", 0.6667, 0.8333, 0.4412], ["C", 0.5, 1.0, 0.4412], ["C", 0.6667, 0.3333, 0.4412], ["C", 0.8333, 0.6667, 0.4412], ["C", 0.8333, 0.1667, 0.4412], ["Si", 1.0, 0.5, 0.3978], ["Si", 0.1667, 0.8333, 0.3978], ["Si", 0.0, 0.0, 0.3978], ["Si", 0.1667, 0.3333, 0.3978], ["Si", 0.3333, 0.6667, 0.3978], ["Si", 0.3333, 0.1667, 0.3978], ["Si", 0.5, 0.5, 0.3978], ["Si", 0.6667, 0.8333, 0.3978], ["Si", 0.5, 1.0, 0.3978], ["Si", 0.6667, 0.3333, 0.3978], ["Si", 0.8333, 0.6667, 0.3978], ["Si", 0.8333, 0.1667, 0.3978], ["C", 0.1667, 0.6667, 0.3833], ["C", 0.3333, 0.0, 0.3833], ["C", 0.1667, 0.1667, 0.3833], ["C", 0.3333, 0.5, 0.3833], ["C", 0.5, 0.8333, 0.3833], ["C", 0.5, 0.3333, 0.3833], ["C", 0.6667, 0.6667, 0.3833], ["C", 0.8333, 0.0, 0.3833], ["C", 0.6667, 0.1667, 0.3833], ["C", 0.8333, 0.5, 0.3833], ["C", 0.0, 0.8333, 0.3833], ["C", 0.0, 0.3333, 0.3833], ["H", 0.1667, 0.6667, 0.3587], ["H", 0.3333, 0.0, 0.3587], ["H", 0.1667, 0.1667, 0.3587], ["H", 0.3333, 0.5, 0.3587], ["H", 0.5, 0.8333, 0.3587], ["H", 0.5, 0.3333, 0.3587], ["H", 0.6667, 0.6667, 0.3587], ["H", 0.8333, 0.0, 0.3587], ["H", 0.6667, 0.1667, 0.3587], ["H", 0.8333, 0.5, 0.3587], ["H", 0.0, 0.8333, 0.3587], ["H", 0.0, 0.3333, 0.3587], ["Si", 0.9968, 0.4941, 0.9988], ["Si", 0.1651, 0.8322, 0.9991], ["Si", 0.9971, 0.9947, 0.9999], ["Si", 0.1733, 0.3335, 0.9993], ["Si", 0.3325, 0.6636, 0.9998], ["Si", 0.3331, 0.1631, 0.0], ["Si", 0.4985, 0.4954, 0.9991], ["Si", 0.6647, 0.831, 0.9998], ["Si", 0.4987, 0.9945, 0.9994], ["Si", 0.6656, 0.3299, 0.9988], ["Si", 0.833, 0.6612, 0.9991], ["Si", 0.8361, 0.1622, 0.9998], ["C", 0.164, 0.6633, 0.0128], ["C", 0.3333, 0.9962, 0.0141], ["C", 0.1653, 0.1626, 0.0136], ["C", 0.3352, 0.4996, 0.0146], ["C", 0.4989, 0.8302, 0.0143], ["C", 0.4998, 0.3303, 0.0143], ["C", 0.6665, 0.6642, 0.0129], ["C", 0.832, 0.9959, 0.0145], ["C", 0.6674, 0.1628, 0.013], ["C", 0.8322, 0.4955, 0.014], ["C", 0.9983, 0.8297, 0.0143], ["C", 0.0019, 0.3307, 0.0136], ["Si", 0.1658, 0.666, 0.0571], ["Si", 0.3333, 0.9993, 0.0575], ["Si", 0.1664, 0.166, 0.0574], ["Si", 0.3337, 0.4999, 0.0577], ["Si", 0.4998, 0.8329, 0.0577], ["Si", 0.5001, 0.333, 0.0575], ["Si", 0.6666, 0.6662, 0.0571], ["Si", 0.8331, 0.9993, 0.0579], ["Si", 0.6668, 0.1661, 0.0572], ["Si", 0.8332, 0.4993, 0.0574], ["Si", 0.9997, 0.8327, 0.0576], ["Si", 0.0004, 0.3331, 0.0573], ["C", 0.1667, 0.5, 0.0721], ["C", 0.3333, 0.8333, 0.0721], ["C", 0.1667, 1.0, 0.0721], ["C", 0.3333, 0.3333, 0.0721], ["C", 0.5, 0.6667, 0.0721], ["C", 0.5, 0.1667, 0.0721], ["C", 0.6667, 0.5, 0.0721], ["C", 0.8333, 0.8333, 0.0721], ["C", 0.6667, 1.0, 0.0721], ["C", 0.8333, 0.3333, 0.0721], ["C", 0.0, 0.6667, 0.0721], ["C", 0.0, 0.1667, 0.0721], ["Si", 0.1667, 0.5, 0.1156], ["Si", 0.3333, 0.8333, 0.1156], ["Si", 0.1667, 1.0, 0.1156], ["Si", 0.3333, 0.3333, 0.1156], ["Si", 0.5, 0.6667, 0.1156], ["Si", 0.5, 0.1667, 0.1156], ["Si", 0.6667, 0.5, 0.1156], ["Si", 0.8333, 0.8333, 0.1156], ["Si", 0.6667, 1.0, 0.1156], ["Si", 0.8333, 0.3333, 0.1156], ["Si", 0.0, 0.6667, 0.1156], ["Si", 0.0, 0.1667, 0.1156], ["C", 0.1667, 0.6667, 0.13], ["C", 0.3333, 0.0, 0.13], ["C", 0.1667, 0.1667, 0.13], ["C", 0.3333, 0.5, 0.13], ["C", 0.5, 0.8333, 0.13], ["C", 0.5, 0.3333, 0.13], ["C", 0.6667, 0.6667, 0.13], ["C", 0.8333, 0.0, 0.13], ["C", 0.6667, 0.1667, 0.13], ["C", 0.8333, 0.5, 0.13], ["C", 0.0, 0.8333, 0.13], ["C", 0.0, 0.3333, 0.13], ["Si", 0.1667, 0.6667, 0.1734], ["Si", 0.3333, 0.0, 0.1734], ["Si", 0.1667, 0.1667, 0.1734], ["Si", 0.3333, 0.5, 0.1734], ["Si", 0.5, 0.8333, 0.1734], ["Si", 0.5, 0.3333, 0.1734], ["Si", 0.6667, 0.6667, 0.1734], ["Si", 0.8333, 0.0, 0.1734], ["Si", 0.6667, 0.1667, 0.1734], ["Si", 0.8333, 0.5, 0.1734], ["Si", 0.0, 0.8333, 0.1734], ["Si", 0.0, 0.3333, 0.1734], ["C", 1.0, 0.5, 0.1877], ["C", 0.1667, 0.8333, 0.1877], ["C", 0.0, 0.0, 0.1877], ["C", 0.1667, 0.3333, 0.1877], ["C", 0.3333, 0.6667, 0.1877], ["C", 0.3333, 0.1667, 0.1877], ["C", 0.5, 0.5, 0.1877], ["C", 0.6667, 0.8333, 0.1877], ["C", 0.5, 1.0, 0.1877], ["C", 0.6667, 0.3333, 0.1877], ["C", 0.8333, 0.6667, 0.1877], ["C", 0.8333, 0.1667, 0.1877], ["Si", 1.0, 0.5, 0.2311], ["Si", 0.1667, 0.8333, 0.2311], ["Si", 0.0, 0.0, 0.2311], ["Si", 0.1667, 0.3333, 0.2311], ["Si", 0.3333, 0.6667, 0.2311], ["Si", 0.3333, 0.1667, 0.2311], ["Si", 0.5, 0.5, 0.2311], ["Si", 0.6667, 0.8333, 0.2311], ["Si", 0.5, 1.0, 0.2311], ["Si", 0.6667, 0.3333, 0.2311], ["Si", 0.8333, 0.6667, 0.2311], ["Si", 0.8333, 0.1667, 0.2311], ["C", 0.1667, 0.6667, 0.2456], ["C", 0.3333, 0.0, 0.2456], ["C", 0.1667, 0.1667, 0.2456], ["C", 0.3333, 0.5, 0.2456], ["C", 0.5, 0.8333, 0.2456], ["C", 0.5, 0.3333, 0.2456], ["C", 0.6667, 0.6667, 0.2456], ["C", 0.8333, 0.0, 0.2456], ["C", 0.6667, 0.1667, 0.2456], ["C", 0.8333, 0.5, 0.2456], ["C", 0.0, 0.8333, 0.2456], ["C", 0.0, 0.3333, 0.2456], ["H", 0.1667, 0.6667, 0.2702], ["H", 0.3333, 0.0, 0.2702], ["H", 0.1667, 0.1667, 0.2702], ["H", 0.3333, 0.5, 0.2702], ["H", 0.5, 0.8333, 0.2702], ["H", 0.5, 0.3333, 0.2702], ["H", 0.6667, 0.6667, 0.2702], ["H", 0.8333, 0.0, 0.2702], ["H", 0.6667, 0.1667, 0.2702], ["H", 0.8333, 0.5, 0.2702], ["H", 0.0, 0.8333, 0.2702], ["H", 0.0, 0.3333, 0.2702], ["O", 0.9766, 0.9749, 0.9618], ["O", 0.5322, 0.6875, 0.8472], ["Zr", 0.3612, 0.9081, 0.8592], ["O", 0.6772, 0.3436, 0.6671], ["O", 0.0019, 0.192, 0.7296], ["O", 0.9486, 0.4275, 0.902], ["Zr", 0.554, 0.3521, 0.8717], ["O", 0.9996, 0.6935, 0.9075], ["Zr", 0.8114, 0.4804, 0.9288], ["O", 0.8317, 0.3434, 0.721], ["O", 0.0057, 0.9997, 0.6656], ["O", 0.5185, 0.1877, 0.842], ["N", 0.4852, 0.176, 0.7181], ["Zr", 0.0232, 0.328, 0.6959], ["O", 0.9623, 0.777, 0.7988], ["O", 0.9526, 0.5055, 0.7781], ["O", 0.3128, 0.6841, 0.6668], ["O", 0.9831, 0.4749, 0.9605], ["N", 0.6568, 0.9083, 0.9042], ["O", 0.8229, 0.191, 0.7835], ["O", 0.1756, 0.53, 0.7189], ["O", 0.4696, 0.9983, 0.902], ["N", 0.6656, 0.3256, 0.9591], ["Zr", 0.6443, 0.6939, 0.6977], ["Ti", 0.8409, 0.6599, 0.828], ["O", 0.3937, 0.3849, 0.8477], ["O", 0.8236, 0.8499, 0.7229], ["N", 0.1855, 0.3625, 0.8993], ["O", 0.2891, 0.6663, 0.7729], ["O", 0.5753, 0.9715, 0.849], ["Zr", 0.6753, 0.7279, 0.8859], ["O", 0.3271, 0.8671, 0.7176], ["O", 0.0084, 0.0417, 0.7756], ["Ti", 0.6822, 0.0869, 0.8856], ["O", 0.6492, 0.5015, 0.716], ["O", 0.4934, 0.9885, 0.9609], ["O", 0.3396, 0.674, 0.9623], ["N", 0.8405, 0.1869, 0.6691], ["Ti", 0.3344, 0.0278, 0.6947], ["O", 0.1628, 0.3367, 0.6655], ["O", 0.1722, 0.8512, 0.6672], ["O", 0.8877, 0.1453, 0.9047], ["N", 0.3399, 0.3718, 0.726], ["Zr", 0.6534, 0.1392, 0.8169], ["Zr", 0.811, 0.9991, 0.7574], ["Zr", 0.0743, 0.6001, 0.8767], ["Zr", 0.0232, 0.2438, 0.8649], ["O", 0.6615, 0.8459, 0.9615], ["Zr", 0.3344, 0.5389, 0.8671], ["O", 0.0178, 0.6855, 0.7136], ["O", 0.6607, 0.2632, 0.8991], ["O", 0.3396, 0.1594, 0.9626], ["Ti", 0.813, 0.339, 0.7646], ["N", 0.1909, 0.3438, 0.9602], ["N", 0.8445, 0.6539, 0.9593], ["N", 0.8307, 0.6835, 0.6692], ["N", 0.1876, 0.0234, 0.7206], ["Ti", 0.3508, 0.4091, 0.9301], ["O", 0.6785, 0.0322, 0.7298], ["O", 0.5052, 0.5025, 0.6678], ["O", 0.702, 0.5393, 0.8934], ["O", 0.8099, 0.1983, 0.852], ["O", 0.9784, 0.6087, 0.8386], ["Zr", 0.1343, 0.6902, 0.7979], ["O", 0.4957, 0.0194, 0.6662], ["Zr", 0.8324, 0.5209, 0.695], ["O", 0.1168, 0.4499, 0.8496], ["O", 0.8662, 0.8585, 0.9126], ["Zr", 0.1175, 0.002, 0.8108], ["Ti", 0.8154, 0.9755, 0.9347], ["O", 0.6248, 0.2717, 0.7808], ["Zr", 0.9967, 0.8674, 0.6985], ["N", 0.4363, 0.5384, 0.7851], ["Ti", 0.3475, 0.5518, 0.747], ["Zr", 0.4739, 0.7468, 0.805], ["Zr", 0.1765, 0.1751, 0.7459], ["Ti", 0.4642, 0.3466, 0.7013], ["O", 0.8538, 0.1536, 0.9615], ["O", 0.4886, 0.4857, 0.9619], ["O", 0.0704, 0.1245, 0.8389], ["Zr", 0.026, 0.3284, 0.9349], ["O", 0.2875, 0.723, 0.8924], ["O", 0.0013, 0.5067, 0.6676], ["O", 0.2165, 0.8906, 0.7804], ["O", 0.155, 0.842, 0.9614], ["O", 0.3501, 0.1859, 0.6669], ["Ti", 0.9897, 0.8078, 0.9394], ["Zr", 0.6657, 0.145, 0.6966], ["O", 0.8246, 0.7832, 0.8515], ["O", 0.4963, 0.6874, 0.7265], ["Zr", 0.4938, 0.1646, 0.9357], ["O", 0.2029, 0.9357, 0.8453], ["N", 0.4596, 0.6034, 0.9072], ["Zr", 0.4641, 0.3835, 0.804], ["N", 0.2912, 0.7256, 0.8324], ["O", 0.4194, 0.2872, 0.9082], ["O", 0.497, 0.9769, 0.7915], ["Ti", 0.2029, 0.6963, 0.6989], ["O", 0.6781, 0.869, 0.7881], ["Zr", 0.3996, 0.0557, 0.7632], ["O", 0.663, 0.4842, 0.8265], ["O", 0.6525, 0.8266, 0.6655], ["N", 0.3097, 0.1755, 0.7843], ["Zr", 0.4525, 0.8005, 0.9278]]}, "structure_after_r2scan": {"lattice_angstrom": [[9.228, 5.328, 0.0], [-9.228, 5.328, 0.0], [0.0, 0.0, 43.574]], "sites_fractional": [["Si", 0.0016, 0.503, 0.629], ["Si", 0.1667, 0.838, 0.6288], ["Si", 0.001, 0.0035, 0.6288], ["Si", 0.1678, 0.3366, 0.6284], ["Si", 0.331, 0.6723, 0.63], ["Si", 0.3356, 0.173, 0.6288], ["Si", 0.5006, 0.503, 0.6296], ["Si", 0.6652, 0.8364, 0.6286], ["Si", 0.4995, 0.0041, 0.6285], ["Si", 0.6682, 0.336, 0.6291], ["Si", 0.8327, 0.6731, 0.6298], ["Si", 0.8361, 0.1715, 0.6303], ["C", 0.1655, 0.6705, 0.6147], ["C", 0.3331, 0.0042, 0.6147], ["C", 0.1683, 0.1702, 0.6146], ["C", 0.3348, 0.5053, 0.6157], ["C", 0.4986, 0.8368, 0.6149], ["C", 0.5021, 0.3376, 0.6149], ["C", 0.6657, 0.6693, 0.6146], ["C", 0.8336, 0.0033, 0.6152], ["C", 0.6677, 0.1695, 0.6148], ["C", 0.8343, 0.5041, 0.6155], ["C", 0.0004, 0.8362, 0.6145], ["C", 0.0014, 0.3372, 0.6144], ["Si", 0.1662, 0.6671, 0.5713], ["Si", 0.333, 0.0006, 0.5712], ["Si", 0.1669, 0.167, 0.5712], ["Si", 0.3338, 0.5013, 0.5716], ["Si", 0.4995, 0.8337, 0.5714], ["Si", 0.5004, 0.3341, 0.5713], ["Si", 0.6665, 0.6668, 0.5713], ["Si", 0.8333, 0.0007, 0.5715], ["Si", 0.667, 0.1671, 0.5714], ["Si", 0.8336, 0.5008, 0.5716], ["Si", 0.9998, 0.8333, 0.5712], ["Si", 0.9999, 0.3338, 0.5712], ["C", 0.1667, 0.5, 0.5568], ["C", 0.3333, 0.8333, 0.5568], ["C", 0.1667, 1.0, 0.5568], ["C", 0.3333, 0.3333, 0.5568], ["C", 0.5, 0.6667, 0.5568], ["C", 0.5, 0.1667, 0.5568], ["C", 0.6667, 0.5, 0.5568], ["C", 0.8333, 0.8333, 0.5568], ["C", 0.6667, 1.0, 0.5568], ["C", 0.8333, 0.3333, 0.5568], ["C", 0.0, 0.6667, 0.5568], ["C", 0.0, 0.1667, 0.5568], ["Si", 0.1667, 0.5, 0.5133], ["Si", 0.3333, 0.8333, 0.5133], ["Si", 0.1667, 1.0, 0.5133], ["Si", 0.3333, 0.3333, 0.5133], ["Si", 0.5, 0.6667, 0.5133], ["Si", 0.5, 0.1667, 0.5133], ["Si", 0.6667, 0.5, 0.5133], ["Si", 0.8333, 0.8333, 0.5133], ["Si", 0.6667, 1.0, 0.5133], ["Si", 0.8333, 0.3333, 0.5133], ["Si", 0.0, 0.6667, 0.5133], ["Si", 0.0, 0.1667, 0.5133], ["C", 0.1667, 0.6667, 0.4989], ["C", 0.3333, 0.0, 0.4989], ["C", 0.1667, 0.1667, 0.4989], ["C", 0.3333, 0.5, 0.4989], ["C", 0.5, 0.8333, 0.4989], ["C", 0.5, 0.3333, 0.4989], ["C", 0.6667, 0.6667, 0.4989], ["C", 0.8333, 0.0, 0.4989], ["C", 0.6667, 0.1667, 0.4989], ["C", 0.8333, 0.5, 0.4989], ["C", 0.0, 0.8333, 0.4989], ["C", 0.0, 0.3333, 0.4989], ["Si", 0.1667, 0.6667, 0.4555], ["Si", 0.3333, 0.0, 0.4555], ["Si", 0.1667, 0.1667, 0.4555], ["Si", 0.3333, 0.5, 0.4555], ["Si", 0.5, 0.8333, 0.4555], ["Si", 0.5, 0.3333, 0.4555], ["Si", 0.6667, 0.6667, 0.4555], ["Si", 0.8333, 0.0, 0.4555], ["Si", 0.6667, 0.1667, 0.4555], ["Si", 0.8333, 0.5, 0.4555], ["Si", 0.0, 0.8333, 0.4555], ["Si", 0.0, 0.3333, 0.4555], ["C", 1.0, 0.5, 0.4412], ["C", 0.1667, 0.8333, 0.4412], ["C", 0.0, 0.0, 0.4412], ["C", 0.1667, 0.3333, 0.4412], ["C", 0.3333, 0.6667, 0.4412], ["C", 0.3333, 0.1667, 0.4412], ["C", 0.5, 0.5, 0.4412], ["C", 0.6667, 0.8333, 0.4412], ["C", 0.5, 1.0, 0.4412], ["C", 0.6667, 0.3333, 0.4412], ["C", 0.8333, 0.6667, 0.4412], ["C", 0.8333, 0.1667, 0.4412], ["Si", 1.0, 0.5, 0.3978], ["Si", 0.1667, 0.8333, 0.3978], ["Si", 0.0, 0.0, 0.3978], ["Si", 0.1667, 0.3333, 0.3978], ["Si", 0.3333, 0.6667, 0.3978], ["Si", 0.3333, 0.1667, 0.3978], ["Si", 0.5, 0.5, 0.3978], ["Si", 0.6667, 0.8333, 0.3978], ["Si", 0.5, 1.0, 0.3978], ["Si", 0.6667, 0.3333, 0.3978], ["Si", 0.8333, 0.6667, 0.3978], ["Si", 0.8333, 0.1667, 0.3978], ["C", 0.1667, 0.6667, 0.3833], ["C", 0.3333, 0.0, 0.3833], ["C", 0.1667, 0.1667, 0.3833], ["C", 0.3333, 0.5, 0.3833], ["C", 0.5, 0.8333, 0.3833], ["C", 0.5, 0.3333, 0.3833], ["C", 0.6667, 0.6667, 0.3833], ["C", 0.8333, 0.0, 0.3833], ["C", 0.6667, 0.1667, 0.3833], ["C", 0.8333, 0.5, 0.3833], ["C", 0.0, 0.8333, 0.3833], ["C", 0.0, 0.3333, 0.3833], ["H", 0.1667, 0.6667, 0.3587], ["H", 0.3333, 0.0, 0.3587], ["H", 0.1667, 0.1667, 0.3587], ["H", 0.3333, 0.5, 0.3587], ["H", 0.5, 0.8333, 0.3587], ["H", 0.5, 0.3333, 0.3587], ["H", 0.6667, 0.6667, 0.3587], ["H", 0.8333, 0.0, 0.3587], ["H", 0.6667, 0.1667, 0.3587], ["H", 0.8333, 0.5, 0.3587], ["H", 0.0, 0.8333, 0.3587], ["H", 0.0, 0.3333, 0.3587], ["Si", 0.9964, 0.4928, 0.9991], ["Si", 0.1649, 0.8319, 0.9995], ["Si", 0.9967, 0.9936, 0.0001], ["Si", 0.1731, 0.3328, 0.9996], ["Si", 0.3321, 0.6631, 0.0002], ["Si", 0.333, 0.1623, 0.0003], ["Si", 0.4978, 0.4948, 0.9994], ["Si", 0.6641, 0.8303, 0.0001], ["Si", 0.498, 0.9937, 0.9998], ["Si", 0.6645, 0.3288, 0.999], ["Si", 0.8328, 0.66, 0.9995], ["Si", 0.8357, 0.1611, 0.0001], ["C", 0.1636, 0.6627, 0.013], ["C", 0.3329, 0.9958, 0.0144], ["C", 0.1651, 0.1617, 0.0137], ["C", 0.3348, 0.4992, 0.0148], ["C", 0.4986, 0.8296, 0.0146], ["C", 0.4993, 0.3299, 0.0145], ["C", 0.6662, 0.6635, 0.013], ["C", 0.8317, 0.9951, 0.0147], ["C", 0.6671, 0.162, 0.0132], ["C", 0.8317, 0.4943, 0.0142], ["C", 0.9981, 0.829, 0.0146], ["C", 0.0016, 0.3297, 0.0138], ["Si", 0.1657, 0.6658, 0.0571], ["Si", 0.3332, 0.9991, 0.0576], ["Si", 0.1662, 0.1657, 0.0574], ["Si", 0.3336, 0.4999, 0.0577], ["Si", 0.4997, 0.8328, 0.0578], ["Si", 0.5, 0.3329, 0.0575], ["Si", 0.6665, 0.6661, 0.0572], ["Si", 0.833, 0.9991, 0.0579], ["Si", 0.6667, 0.1659, 0.0572], ["Si", 0.8329, 0.4989, 0.0575], ["Si", 0.9995, 0.8325, 0.0577], ["Si", 0.0004, 0.3328, 0.0574], ["C", 0.1667, 0.5, 0.0721], ["C", 0.3333, 0.8333, 0.0721], ["C", 0.1667, 1.0, 0.0721], ["C", 0.3333, 0.3333, 0.0721], ["C", 0.5, 0.6667, 0.0721], ["C", 0.5, 0.1667, 0.0721], ["C", 0.6667, 0.5, 0.0721], ["C", 0.8333, 0.8333, 0.0721], ["C", 0.6667, 1.0, 0.0721], ["C", 0.8333, 0.3333, 0.0721], ["C", 0.0, 0.6667, 0.0721], ["C", 0.0, 0.1667, 0.0721], ["Si", 0.1667, 0.5, 0.1156], ["Si", 0.3333, 0.8333, 0.1156], ["Si", 0.1667, 1.0, 0.1156], ["Si", 0.3333, 0.3333, 0.1156], ["Si", 0.5, 0.6667, 0.1156], ["Si", 0.5, 0.1667, 0.1156], ["Si", 0.6667, 0.5, 0.1156], ["Si", 0.8333, 0.8333, 0.1156], ["Si", 0.6667, 1.0, 0.1156], ["Si", 0.8333, 0.3333, 0.1156], ["Si", 0.0, 0.6667, 0.1156], ["Si", 0.0, 0.1667, 0.1156], ["C", 0.1667, 0.6667, 0.13], ["C", 0.3333, 0.0, 0.13], ["C", 0.1667, 0.1667, 0.13], ["C", 0.3333, 0.5, 0.13], ["C", 0.5, 0.8333, 0.13], ["C", 0.5, 0.3333, 0.13], ["C", 0.6667, 0.6667, 0.13], ["C", 0.8333, 0.0, 0.13], ["C", 0.6667, 0.1667, 0.13], ["C", 0.8333, 0.5, 0.13], ["C", 0.0, 0.8333, 0.13], ["C", 0.0, 0.3333, 0.13], ["Si", 0.1667, 0.6667, 0.1734], ["Si", 0.3333, 0.0, 0.1734], ["Si", 0.1667, 0.1667, 0.1734], ["Si", 0.3333, 0.5, 0.1734], ["Si", 0.5, 0.8333, 0.1734], ["Si", 0.5, 0.3333, 0.1734], ["Si", 0.6667, 0.6667, 0.1734], ["Si", 0.8333, 0.0, 0.1734], ["Si", 0.6667, 0.1667, 0.1734], ["Si", 0.8333, 0.5, 0.1734], ["Si", 0.0, 0.8333, 0.1734], ["Si", 0.0, 0.3333, 0.1734], ["C", 1.0, 0.5, 0.1877], ["C", 0.1667, 0.8333, 0.1877], ["C", 0.0, 0.0, 0.1877], ["C", 0.1667, 0.3333, 0.1877], ["C", 0.3333, 0.6667, 0.1877], ["C", 0.3333, 0.1667, 0.1877], ["C", 0.5, 0.5, 0.1877], ["C", 0.6667, 0.8333, 0.1877], ["C", 0.5, 1.0, 0.1877], ["C", 0.6667, 0.3333, 0.1877], ["C", 0.8333, 0.6667, 0.1877], ["C", 0.8333, 0.1667, 0.1877], ["Si", 1.0, 0.5, 0.2311], ["Si", 0.1667, 0.8333, 0.2311], ["Si", 0.0, 0.0, 0.2311], ["Si", 0.1667, 0.3333, 0.2311], ["Si", 0.3333, 0.6667, 0.2311], ["Si", 0.3333, 0.1667, 0.2311], ["Si", 0.5, 0.5, 0.2311], ["Si", 0.6667, 0.8333, 0.2311], ["Si", 0.5, 1.0, 0.2311], ["Si", 0.6667, 0.3333, 0.2311], ["Si", 0.8333, 0.6667, 0.2311], ["Si", 0.8333, 0.1667, 0.2311], ["C", 0.1667, 0.6667, 0.2456], ["C", 0.3333, 0.0, 0.2456], ["C", 0.1667, 0.1667, 0.2456], ["C", 0.3333, 0.5, 0.2456], ["C", 0.5, 0.8333, 0.2456], ["C", 0.5, 0.3333, 0.2456], ["C", 0.6667, 0.6667, 0.2456], ["C", 0.8333, 0.0, 0.2456], ["C", 0.6667, 0.1667, 0.2456], ["C", 0.8333, 0.5, 0.2456], ["C", 0.0, 0.8333, 0.2456], ["C", 0.0, 0.3333, 0.2456], ["H", 0.1667, 0.6667, 0.2702], ["H", 0.3333, 0.0, 0.2702], ["H", 0.1667, 0.1667, 0.2702], ["H", 0.3333, 0.5, 0.2702], ["H", 0.5, 0.8333, 0.2702], ["H", 0.5, 0.3333, 0.2702], ["H", 0.6667, 0.6667, 0.2702], ["H", 0.8333, 0.0, 0.2702], ["H", 0.6667, 0.1667, 0.2702], ["H", 0.8333, 0.5, 0.2702], ["H", 0.0, 0.8333, 0.2702], ["H", 0.0, 0.3333, 0.2702], ["O", 0.9755, 0.9722, 0.962], ["O", 0.5354, 0.6807, 0.8475], ["Zr", 0.3612, 0.8987, 0.8591], ["O", 0.6754, 0.3386, 0.6675], ["O", 0.006, 0.1899, 0.7298], ["O", 0.945, 0.4212, 0.9026], ["Zr", 0.5533, 0.3447, 0.8712], ["O", 0.0003, 0.6881, 0.9082], ["Zr", 0.8093, 0.4754, 0.9293], ["O", 0.8338, 0.34, 0.7207], ["O", 0.0067, 0.9984, 0.666], ["O", 0.5209, 0.1808, 0.8417], ["N", 0.4855, 0.1719, 0.7178], ["Zr", 0.0257, 0.3249, 0.6959], ["O", 0.959, 0.7684, 0.7991], ["O", 0.9598, 0.4953, 0.7793], ["O", 0.3152, 0.6835, 0.6672], ["O", 0.9813, 0.4703, 0.9609], ["N", 0.6568, 0.9062, 0.9046], ["O", 0.8277, 0.1822, 0.7838], ["O", 0.1782, 0.5286, 0.7191], ["O", 0.4625, 0.9876, 0.9021], ["N", 0.6625, 0.322, 0.9594], ["Zr", 0.644, 0.689, 0.6971], ["Ti", 0.8408, 0.6518, 0.8283], ["O", 0.3941, 0.3775, 0.8473], ["O", 0.823, 0.8437, 0.7229], ["N", 0.1869, 0.3586, 0.8996], ["O", 0.2921, 0.6566, 0.7737], ["O", 0.5751, 0.9656, 0.8494], ["Zr", 0.6765, 0.7225, 0.8864], ["O", 0.3272, 0.8656, 0.719], ["O", 0.0095, 0.0356, 0.7755], ["Ti", 0.6811, 0.0804, 0.8852], ["O", 0.6524, 0.4987, 0.716], ["O", 0.4923, 0.9875, 0.9614], ["O", 0.3381, 0.673, 0.9627], ["N", 0.8418, 0.1846, 0.6695], ["Ti", 0.335, 0.0275, 0.6942], ["O", 0.1647, 0.3345, 0.6658], ["O", 0.1726, 0.8482, 0.6674], ["O", 0.8936, 0.1401, 0.9051], ["N", 0.3434, 0.3671, 0.7264], ["Zr", 0.6556, 0.1308, 0.816], ["Zr", 0.8122, 0.9915, 0.7569], ["Zr", 0.0729, 0.5919, 0.8776], ["Zr", 0.0255, 0.2343, 0.8648], ["O", 0.6603, 0.8447, 0.9618], ["Zr", 0.3348, 0.5348, 0.8667], ["O", 0.0183, 0.6811, 0.7137], ["O", 0.658, 0.2518, 0.8994], ["O", 0.3409, 0.1591, 0.9629], ["Ti", 0.8201, 0.3308, 0.7646], ["N", 0.1906, 0.3431, 0.9604], ["N", 0.845, 0.6505, 0.9599], ["N", 0.8303, 0.6801, 0.6696], ["N", 0.186, 0.0153, 0.7209], ["Ti", 0.3514, 0.4054, 0.9303], ["O", 0.6786, 0.034, 0.731], ["O", 0.5058, 0.5005, 0.6679], ["O", 0.6998, 0.531, 0.8941], ["O", 0.8117, 0.1869, 0.852], ["O", 0.979, 0.601, 0.8392], ["Zr", 0.1358, 0.6776, 0.799], ["O", 0.495, 0.0143, 0.6665], ["Zr", 0.8343, 0.5162, 0.6946], ["O", 0.1154, 0.4409, 0.8502], ["O", 0.863, 0.851, 0.9136], ["Zr", 0.1169, 0.9914, 0.8103], ["Ti", 0.8161, 0.9727, 0.9351], ["O", 0.6403, 0.2735, 0.782], ["Zr", 0.9966, 0.863, 0.6979], ["N", 0.4372, 0.5284, 0.7856], ["Ti", 0.3522, 0.5456, 0.7471], ["Zr", 0.4768, 0.737, 0.8049], ["Zr", 0.1795, 0.1688, 0.746], ["Ti", 0.4694, 0.3442, 0.7013], ["O", 0.8541, 0.1512, 0.9618], ["O", 0.4877, 0.4842, 0.9622], ["O", 0.0771, 0.1166, 0.839], ["Zr", 0.0259, 0.3245, 0.9352], ["O", 0.2853, 0.7133, 0.8927], ["O", 0.0038, 0.5044, 0.6678], ["O", 0.2105, 0.8731, 0.78], ["O", 0.1549, 0.8424, 0.9619], ["O", 0.3494, 0.1826, 0.667], ["Ti", 0.9891, 0.8031, 0.9396], ["Zr", 0.6661, 0.14, 0.6962], ["O", 0.8281, 0.7749, 0.8526], ["O", 0.5026, 0.6847, 0.7279], ["Zr", 0.4911, 0.1589, 0.9358], ["O", 0.1997, 0.9184, 0.8444], ["N", 0.4597, 0.5997, 0.9075], ["Zr", 0.4648, 0.371, 0.8038], ["N", 0.2964, 0.7125, 0.8332], ["O", 0.421, 0.2845, 0.9084], ["O", 0.4944, 0.9678, 0.7919], ["Ti", 0.2039, 0.6938, 0.6991], ["O", 0.6813, 0.8668, 0.7886], ["Zr", 0.3902, 0.0292, 0.7615], ["O", 0.662, 0.476, 0.8271], ["O", 0.6529, 0.8255, 0.666], ["N", 0.3115, 0.16, 0.7838], ["Zr", 0.4509, 0.7953, 0.928]]}, "definitions": "The barrier for holes is the channel's valence edge less the insulator's, and that for electrons is the insulator's conduction edge less the channel's. By our own rule, the glass's valence edge passes over one filled level for every 20 anions, which in oxides usually puts it 0.2 to 0.7 eV under the highest, and with nitrogen can put it further. Its conduction edge passes over up to as many empty levels that are spread over fewer than ten atoms.", "run_times": ["r²SCAN and HSE06 on the channel's crystal (8 atoms): 8 s on 16 vCPUs (Intel Xeon).", "melt, quench and vibrations of the glass with PET-MAD, 6 runs (104 atoms): 1,707 to 2,319 s each on 4 vCPUs (AMD EPYC).", "r²SCAN relaxation of the glass in the DFT code, 6 runs (104 atoms): 176 to 435 s each on 16 vCPUs (AMD EPYC, Intel Xeon).", "levels of the glass in the DFT code, once with HSE06 and twice with dielectric-dependent PBE0, 6 runs (104 atoms): 239 to 404 s each on 16 vCPUs (AMD EPYC, Intel Xeon).", "melt and quench of the insulator on the channel with PET-MAD, 10 runs (272 atoms): 849 to 2,613 s each on 16 vCPUs (AMD EPYC, Intel Xeon).", "r²SCAN relaxation of the stack in the DFT code, 10 runs (368 atoms): 229 to 447 s each on 16 vCPUs (Intel Xeon)."]}